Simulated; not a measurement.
{"formula": "TlSe", "space_group": "I4/mcm", "property": "relaxed structure and ground state", "method": {"name": "r²SCAN-L", "program": "VASP 6.6.1", "in_general": "The crystal is relaxed with density functional theory in VASP, a plane-wave PAW code, using r²SCAN-L, a meta-GGA functional that takes the density's Laplacian in place of the orbitals' kinetic energy, with spin. DFT starts from a learned potential's guess (PET-MAD or PET-OMat) where that lies near the starting structure, and from the starting structure too where the guess goes far. A few collinear magnetic orders are tried wherever a moment survives, and the relaxation keeps the starting symmetry unless such an order lowers it. All this is at 0 K, for perfectly ordered crystals, without zero-point energy, spin–orbit coupling, a Hubbard U or long-range dispersion forces. VASP gives the energies, forces and stresses, and our own optimiser moves the atoms and the cell, with the stress corrected for the finite cutoff. With moments it converges badly in VASP at these settings. In our tests on 16 small magnets a tenth of its runs failed, and only four crystals had a result after four or more hours on 16 CPUs. Four elements that it doesn't take here converged in it to energies that seem too low by over 0.1 eV per atom, and a compound could do the same.", "caveats": ["Spin–orbit coupling, which is left out, may narrow or close this gap. In our tests on 202 insulators with thallium, pooled over methods from PBE and r²SCAN to hybrids and G₀W₀, it took 0.15 eV off the gap in the median, and up to 1.0.", "In our tests this functional took one or more elements, which it isn't run on, to energies that seem too low by over 0.1 eV per atom. A compound could do the same."]}, "values": {"volume_Å3_per_atom": 29.68, "density_g_per_cm3": 7.93, "formation_energy_eV_per_atom": -0.371, "band_gap_eV": 0.29, "least_direct_gap_eV": 0.91, "magnetic_order": "none"}, "structure": {"cell": {"a": 8.159, "c": 7.132}, "sites": [["Tl", "4a", 0, 0, 0.25], ["Tl", "4b", 0, 0.5, 0.25], ["Se", "8h", 0.1782, 0.6782, 0]], "relaxed_in": "r²SCAN-L", "starting_structure": "a measured one from the Crystallography Open Database", "before_relaxation": {"space_group": "I4/mcm", "cell": {"a": 8.02, "c": 6.971}, "sites": [["Tl", "4a", 0, 0, 0.25], ["Tl", "4b", 0, 0.5, 0.25], ["Se", "8h", 0.1784, 0.6784, 0]]}}, "measured": ["Measured at an unlisted temperature: a = 8.020 Å and c = 6.971 Å (Bradtmöller et al., Zeitschrift für anorganische und allgemeine Chemie 620, 1073, 1994; COD 1523293). The relaxed volume is 5.9% larger. In the measured cell, the relaxed fractional coordinates put every atom within 0.01 Å of its measured place."], "notes_on_the_results": {"notes": ["Relaxed TlSe: space group I4/mcm, 8 atoms in the primitive cell, 29.68 Å³ per atom, 7.93 g/cm³", "Neighbours: Tl1 has 8 Se at 3.49 Å and 2 Tl at 3.57 Å. Tl2 has 4 Se at 2.72 Å [TlSe₄ tetrahedron, angles 98 to 115°]. Se has 6 Tl (2 at 2.72 and 4 at 3.49 Å, the nearest two 82° apart).", "Formation energy: −0.371 eV per atom, from hcp Tl (space group P6_3/mmc) and trigonal Se (space group P3_121).", "Magnetism: no moments survive from a start with parallel spins.", "Band gap (r²SCAN-L): 0.29 eV, indirect, from the zone-boundary point k = (1, 0, 0) to a point near k = (0.5, 0.5, 0.26). The least direct gap is 0.91 eV, at a point near k = (0, 0, 0.85). Spin–orbit coupling, which is left out, may narrow or close this gap. In our tests on 202 insulators with thallium, pooled over methods from PBE and r²SCAN to hybrids and G₀W₀, it took 0.15 eV off the gap in the median, and up to 1.0. Here k is in the reciprocal axes of the conventional cell."]}, "run_times": {"this_calculation": ["VASP, r²SCAN-L single point (8 atoms, 3×3×3 k-mesh, spin-polarised, light settings): 85 s on 4 vCPUs (Intel Xeon).", "The learned potential PET-OMat, finite-difference Hessian to precondition DFT's relaxation, 2 runs (8 atoms): 9 to 11 s each on 4 vCPUs.", "VASP, r²SCAN-L relaxation (8 atoms, 3×3×3 k-mesh, 4 steps): 5.0 min on 4 vCPUs (Intel Xeon).", "VASP, r²SCAN-L relaxation (8 atoms, 5×5×5 k-mesh, 3 steps): 3.5 min on 16 vCPUs (AMD EPYC).", "VASP, r²SCAN-L single point with band energies (8 atoms, 5×5×5 k-mesh, bands at 114 k-points): 3.2 min on 16 vCPUs (Intel Xeon).", "Together these used 2.2 vCPU-hours."]}}